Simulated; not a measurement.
{"formula": "PbGeO3", "space_group": "R-3", "property": "Bader charges", "method": {"name": "r²SCAN, with Bader's analysis of the density", "program": "our DFT code", "known_error": "In our tests on over 100 crystals, our DFT code's and VASP's mean charges of an element differed by 0.01 e in the median, and by about 0.3 e at most, in perchlorates, where our DFT code's match a calculation with all the electrons."}, "notes": ["A Bader charge is not an oxidation state: in a salt it's usually smaller, and in an alloy it also counts how the atoms share the space.", "Our own script averages the atoms' charges, and gives any maximum of the density on a bond between two like atoms of a non-metal or metalloid to those atoms.", "The values leave out spin–orbit coupling.", "The remaining notes are on the crystal's structure and ground state.", "The gap in r²SCAN is typically 20 to 30% too narrow, by our tests.", "With spin–orbit coupling a gap in r²SCAN is usually too narrow, so it needn't be nearer the real one than the gap without."], "caution": "The crystal's structure or ground state is in some doubt; see the notes after the results.", "values": {"mean_charges_e": {"Pb": 1.41, "Ge": 2.47, "O": -1.29}, "mean_basin_volumes_Å3": {"Pb": 24.7, "Ge": 8.1, "O": 15.8}}, "structure": {"cell": {"a": 15.636, "c": 7.289}, "sites": [["Pb", "18f", 0.0466, 0.2542, 0.463], ["Ge", "18f", 0.0428, 0.2204, 0.9778], ["O", "18f", 0.0004, 0.2538, 0.7852], ["O", "18f", 0.0167, 0.4532, 0.8013], ["O", "18f", 0.056, 0.8769, 0.8986]], "relaxed_in": "r²SCAN", "starting_structure": "a measured one from the Crystallography Open Database"}, "ground_state": {"method": "r²SCAN", "program": "our DFT code", "energy_above_hull_meV_per_atom": 0, "magnetic_order": "none"}, "notes_on_the_results": {"notes": ["The basins leave out 7% of the cell, where the density is under 0.001 electrons per bohr³.", "The remaining notes are on the crystal's structure and ground state.", "The ground state's band edges weren't searched for again with spin–orbit coupling, so its gap with that may be too wide."]}, "run_times": {"this_property": ["Our DFT code, r²SCAN single point with Bader charges (30 atoms, 80 k-points): 18 s on 16 vCPUs (AMD EPYC)."]}}